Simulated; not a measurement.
{"formula": "K2BaGeSe4", "space_group": "I-42m", "property": "effective masses", "method": {"name": "r²SCAN+rVV10 without spin–orbit coupling or phonons, as the bare bands' conductivity masses, averaged over each edge's carriers at 300 K", "program": "The DFT code and BoltzTraP2 26.3.1", "known_error": "In our tests against HSE06 with spin–orbit coupling, r²SCAN's mean masses were 8% off for the electrons of 12 semiconductors and 13% off for the holes of nine, which were mostly too light."}, "notes": ["A carrier's mass is the harmonic mean over directions.", "The distance to the next band is the least at one k-point, among the states within 0.1 eV of the edge.", "Coordinates of k are in the reciprocal axes of the conventional cell.", "The remaining notes are on the crystal's structure and ground state.", "The gap in r²SCAN+rVV10 is typically 20 to 30% too narrow, by our tests."], "values": {"electron_mass_mₑ": 0.52, "electron_masses_by_direction_mₑ": {"in the ab plane": 0.6, "along c": 0.41}, "electron_density_of_states_mass_mₑ": 0.51, "effective_density_of_conduction_states_at_300_K_per_cm3": 9e+18, "conduction_bottom_at": "zone-boundary point k = (1, 0, 0)", "distance_to_the_next_conduction_band_eV": 1.55, "hole_mass_mₑ": 1.2, "hole_masses_by_direction_mₑ": {"in the ab plane": 1.0, "along c": 2.4}, "hole_density_of_states_mass_mₑ": 1.3, "effective_density_of_valence_states_at_300_K_per_cm3": 3.7e+19, "valence_top_at": "zone-boundary point k = (1, 0, 0)", "distance_to_the_next_valence_band_eV": 0.17}, "structure": {"cell": {"a": 7.823, "c": 7.757}, "sites": [["K", "4c", 0, 0.5, 0], ["Ba", "2a", 0, 0, 0], ["Ge", "2b", 0, 0, 0.5], ["Se", "8i", 0.1777, 0.1777, 0.3237]], "relaxed_in": "r²SCAN+rVV10", "starting_structure": "a calculated one, made by putting other elements into a structure from the Materials Project or the Crystallography Open Database and relaxing it with the learned potential PET-OMat"}, "ground_state": {"method": "r²SCAN+rVV10", "program": "dft", "energy_above_hull_meV_per_atom": 28, "magnetic_order": "none"}, "run_times": {"this_property": ["r²SCAN+rVV10 single point with band energies, 2 runs (8 atoms, 32 k-points): 16 s (bands at 17 k-points) and 23 s (bands at 30 k-points) on 4 vCPUs (Intel Xeon).", "r²SCAN+rVV10 single point with band energies, 4 runs (8 atoms, 32 k-points): from 5 s (bands at 96 k-points) to 26 s (bands at 118 k-points) on 16 vCPUs, summing to 78 s.", "BoltzTraP2, band interpolation and Boltzmann transport (8 atoms, 4 bands, 237 irreducible k-points): 7 s on 4 vCPUs (AMD EPYC).", "Together these used 24 vCPU-minutes."]}}